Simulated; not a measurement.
{"formula": "Ta3Mo13", "space_group": "Amm2", "property": "relaxed structure and formation energy", "method": {"name": "r²SCAN", "program": "dft", "known_error": "On alloys and other crystals with few anions or none in our tests, it missed measured formation enthalpies by 0.05 eV per atom and volumes by 1.5% on average. Its competing phases and elements may have used any of our builds. Put on one zero, their energies agreed within 0.13 meV per atom in nine of ten, but about one magnetic run in fifty ended in another state."}, "notes": ["A learned potential took the relaxation's first steps, and DFT finished it. No distortion of lower symmetry was looked for, except any that an order of spins or orbitals brings, so the crystal may be unstable against one.", "The values with spin–orbit coupling rest on a further run, with no atom moved. All the others leave it out.", "The hull is built from a list of measured and predicted phases of these elements, in the same method. Most of those were relaxed by a learned potential and then loosely by DFT, which in a few left the potential's cell as it was.", "In our tests the cohesive energies of 22 transition metals missed by 0.4 eV per atom on average, and a compound carries its elements' errors in proportion.", "The states at the Fermi level are averaged over about 0.1 eV.", "A label such as Ta1 counts that element's sites, in the structure's order.", "The formation energy is relative to bcc Ta and bcc Mo.", "Our list of phases has no other structure of this formula, so none was compared."], "values": {"formation_energy_eV_per_atom": -0.098, "energy_above_hull_meV_per_atom": 10, "cohesive_energy_eV_per_atom": 6.16, "band_gap_eV": 0.0, "states_at_fermi_level_per_eV_per_atom": 0.51, "unenhanced_sommerfeld_coefficient_mJ_per_K2_per_mol_of_atoms": 1.19, "density_g_per_cm3": 11.6, "volume_Å3_per_atom": 16.02, "magnetic_order": "none", "formation_energy_with_spin_orbit_eV_per_atom": -0.101, "band_gap_with_spin_orbit_eV": 0.0, "states_at_fermi_level_with_spin_orbit_per_eV_per_atom": 0.5, "dimensions_of_bonding": 3, "is_polar": true, "nearest_neighbours_Å": {"Mo–Mo": 2.72, "Ta–Mo": 2.75}, "neighbours": {"Ta1": "12 Mo (8 at 2.75 to 2.78 and 4 at 3.18 to 3.19 Å) and 2 Ta at 3.17 Å", "Ta2": "13 Mo (8 at 2.75 to 2.77 and 5 at 3.16 to 3.18 Å) and 1 Ta at 3.17 Å", "Mo1": "10 Mo (4 at 2.75, 4 at 2.77 and 2 at 3.19 Å) and 4 Ta at 3.18 Å", "Mo2 and Mo3": "12 Mo (8 at 2.72 to 2.75 and 4 at 3.17 to 3.18 Å) and 2 Ta at 3.16 to 3.17 Å", "Mo4": "11 Mo (8 at 2.73 to 2.75 and 3 at 3.17 to 3.19 Å) and 3 Ta (2 at 3.18 and 1 at 3.19 Å)", "Mo5": "10 Mo (4 at 2.75 and 6 at 3.14 to 3.21 Å) and 4 Ta (2 at 2.75 and 2 at 2.77 Å)", "Mo6": "12 Mo (6 at 2.73 to 2.75 and 6 at 3.14 to 3.21 Å) and 2 Ta at 2.76 Å", "Mo7": "11 Mo (5 at 2.72 to 2.77 and 6 at 3.16 to 3.19 Å) and 3 Ta (2 at 2.75 and 1 at 2.78 Å)"}, "lowest_mixture_of_other_formulas": [{"formula": "TaMo4", "space_group": "I4/mmm", "share_of_atoms": 0.75, "formation_energy_eV_per_atom": -0.115, "structure_is_from": "Alexandria"}, {"formula": "Ta3Mo17", "space_group": "C2/m", "share_of_atoms": 0.25, "formation_energy_eV_per_atom": -0.086, "structure_is_from": "our own calculations"}], "energy_above_that_mixture_meV_per_atom": 10}, "structure": {"cell": {"a": 8.983, "b": 6.353, "c": 8.983}, "sites": [["Ta", "2a", 0, 0, 0], ["Ta", "4c", 0.2506, 0, 0.2479], ["Mo", "2a", 0, 0, 0.4973], ["Mo", "2b", 0.5, 0, 0.4974], ["Mo", "2b", 0.5, 0, 0.9997], ["Mo", "4c", 0.2508, 0, 0.7492], ["Mo", "4d", 0, 0.2471, 0.7486], ["Mo", "4e", 0.5, 0.2471, 0.7486], ["Mo", "8f", 0.2528, 0.2486, 0.4986]], "relaxed_in": "r²SCAN", "before_relaxation": {"source": "a calculated one from the Alexandria database", "space_group": "Amm2", "cell": {"a": 9.029, "b": 6.374, "c": 9.013}, "sites": [["Ta", "2a", 0, 0, 0], ["Ta", "4c", 0.2507, 0, 0.2484], ["Mo", "2a", 0, 0, 0.498], ["Mo", "2b", 0.5, 0, 0.4981], ["Mo", "2b", 0.5, 0, 0.9997], ["Mo", "4c", 0.2507, 0, 0.7495], ["Mo", "4d", 0, 0.2476, 0.749], ["Mo", "4e", 0.5, 0.2476, 0.7489], ["Mo", "8f", 0.2526, 0.2488, 0.499]]}}, "notes_on_the_results": {"notes": ["The relaxed crystal is itself among the listed phases, one from Alexandria.", "No lower state came from starting with parallel spins."]}, "run_times": {"relaxation_and_ground_state": ["The learned potential PET-MAD, first guess at the structure, which DFT may not use (16 atoms): 12 s on 4 vCPUs (AMD EPYC).", "r²SCAN single point, 2 runs (16 atoms): 19 s (144 k-points, light settings) and 21 s (32 k-points, spin-polarised) on 4 vCPUs (AMD EPYC).", "r²SCAN single point, 3 runs (16 atoms): from 15 s (144 k-points, spin-polarised, light settings) to 26 s (360 k-points) on 16 vCPUs (AMD EPYC), summing to 60 s.", "r²SCAN relaxation, 2 runs (16 atoms): 14 s (144 k-points, 5 steps) and 32 s (360 k-points, 6 steps) on 16 vCPUs (AMD EPYC).", "r²SCAN single point with band energies (16 atoms, 180 k-points, bands at 154 k-points): 29 s on 16 vCPUs (AMD EPYC).", "r²SCAN single point with density of states (16 atoms, 108 k-points, 864-point k-mesh for the density of states): 22 s on 16 vCPUs (AMD EPYC).", "r²SCAN+SOC single point with density of states (16 atoms, 108 k-points, 864-point k-mesh for the density of states): 2.2 min on 16 vCPUs (Intel Xeon).", "Together these used 81 vCPU-minutes."]}}